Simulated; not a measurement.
{"film": "amorphous HfSiO₄", "guest": "Li", "method": "Plane-wave PAW DFT in our DFT code, at Γ, in fixed periodic cells with one added atom of the guest. Many starts were proposed by a learned potential, and r²SCAN found every structure here, with a cutoff of 330 eV, coarse grids and a held total spin. Energies are single points at those structures, with a free spin and the program's search for lower electronic states, in r²SCAN, r²SCAN+rVV10 and PBEsol at 570 eV, and in HSE06 and DD-PBE0 at 510 eV. (The cutoffs are smooth, and the program's warnings quote their upper ends, 10% higher.) Another method may prefer another site, spin or path than r²SCAN's. DD-PBE0 is PBE0 with 1/ε∞ of exact exchange, here 0.33. A full shell with a wide gap was tested for a magnetic state only in r²SCAN. There is no spin–orbit coupling, and no thermal or zero-point term. A cell's highest filled and lowest empty Kohn–Sham levels are given where they lie at the guest, shifted for its images, which can put them outside the gap.", "cells": "The film is modelled by 6 periodic cells, with no surface, which were chosen from 8 for a low energy, a wide gap and few dangling bonds. First the learned potential PET-MAD-S 1.6 quenched them from the melt at a median rate of about 70 K/ps, with springs to keep hot anions from pairing. r²SCAN, in an earlier build of our DFT code, then aged each by keeping whichever of over 100 local disturbances lowered it, and r²SCAN+rVV10 relaxed it to zero stress. This record uses 3 of them.", "check_against_measurements": "We found no measured energy of solution or charge level to check these against. Ten ions' bonds in silica, two silicate glasses and As₂Se₃ were a mean of 3.7% from those in X-ray absorption, and mostly too long, which missed our mark of 3%. The measured ions have compensating charges nearby, which these lack, and six are in a glass of another composition.", "known_errors": "Cells scatter by a median 0.14 eV, and in 10 trials another seed's first search moved the stablest energy by a mean of 0.15 eV (each about 6% of a typical one), and at worst by 0.65 eV. In cells four times as large, 9 energies at charge +1 moved by a mean of 0.02 eV (about 1%), 16 at +2 by 0.10 eV (2%), and 10 at higher charges by 0.25 eV (5%), and at worst by 0.53 eV. About a tenth of charged sites have a potential that is centred away from the guest, and can be further off. VASP's r²SCAN, at the same structures, differed from 21 energies of solution by a mean of 0.04 eV (1.5%). A search twice as hard found a site over 0.1 eV lower for 16 of 81 charges, and ended that much higher for 3. Real films have rarer and deeper sites, and other defects, than a few small cells do, and their density may differ.", "film_alone": {"atoms_in_a_cell": {"Hf": 18, "O": 72, "Si": 18}, "density_g_per_cm3": 5.52, "r²SCAN_permittivity_at_Γ_as_a_median_of_three_cells": {"static": 8.7, "optical": 3.03}, "gap_at_Γ_eV": {"r²SCAN": 4.81, "r²SCAN+rVV10": 4.77, "PBEsol": 4.25, "HSE06": 5.96, "DD-PBE0": 7.52}}, "definitions": "An energy of solution is that of moving one atom from its own crystal (bcc Li, relaxed in each semilocal method on a dense mesh), or from the vacuum, to the lowest site found in a cell. Any electrons go to or from the middle of that method's gap. A real contact sets another Fermi level, and each eV higher adds the charge × 1 eV, so a negative energy needn't mean that the metal dissolves. A charge is the whole cell's, and needn't be the guest's oxidation state. Its images are corrected by Kumagai and Oba's scheme. Charges from 0 to +1 were tried. A learned potential relaxed over 100 starts in a cell, in its voids and its bonds, and at each charge r²SCAN relaxed the lowest few and some others. The guest replaces no atom, so a slow reaction with the film could end lower. A charge has values only if r²SCAN leaves no loose electron, hole or spin in the film in at least half of the cells, though the film's own bonds may take up or give a pair of electrons. A level under 0 or over the gap lies in a band. Two of the film's atoms count as bonded up to 0.33 Å over their covalent radii's sum, unless both are Si, Ge, B or P and they share two or more N, O or C neighbours. A bond is listed as broken or made only if their distance also changes by over 0.5 Å, and a metal's contacts with metals, Si or Ge aren't listed.", "stablest_charge_at_mid-gap": {"r²SCAN": "+1", "r²SCAN+rVV10": "+1", "PBEsol": "+1", "HSE06": "+1", "DD-PBE0": "+1"}, "its_mean_energy_of_solution_eV": {"from_its_crystal": {"r²SCAN": -2.78, "r²SCAN+rVV10": -2.85, "PBEsol": -2.57}, "from_the_free_atom": {"r²SCAN": -4.36, "r²SCAN+rVV10": -4.47, "PBEsol": -4.25, "HSE06": -4.46, "DD-PBE0": -4.58}}, "references'_moments_μB": {"the_free_atom": 1.0}, "methods_agree_on": {"the_sign_from_its_crystal": true, "the_sign_from_the_free_atom": true}, "by_charge": {"+1": {"mean_from_its_crystal_eV": {"r²SCAN": -2.78, "r²SCAN+rVV10": -2.85, "PBEsol": -2.57}, "mean_from_the_free_atom_eV": {"r²SCAN": -4.36, "r²SCAN+rVV10": -4.47, "PBEsol": -4.25, "HSE06": -4.46, "DD-PBE0": -4.58}, "r²SCAN_lowest_sites": {"cell 1": {"from_its_crystal_eV": -2.9, "charge_correction_in_that_eV": 0.2, "film's_bonds_changed": {"broken": {"Hf–O": 1, "Si–O": 1}, "made": {"Hf–O": 1}}, "neighbours_Å": "O 1.96, O 2.03, O 2.35, O 2.49", "guest's_Bader_charge_e": 0.93, "cell's_moment_μB": 0, "atoms_within_3.6_Å_of_the_guest_xyz": "O 1.88 -0.26 -0.47; O 0.32 -1.65 1.15; O -0.19 0.49 -2.29; O -2.47 -0.16 0.25; O 0.30 1.62 2.06; Hf 2.31 -1.75 0.84; Si -0.75 -2.40 2.12; O 2.38 -0.16 2.29; Si -0.05 -0.86 -3.22; Si 3.07 0.55 -1.23; O -2.42 1.66 -1.65; O 0.85 -2.03 -2.56; Si -1.27 1.63 -2.77; O -2.02 -1.46 2.46; Si -3.36 0.57 -0.92; Si 1.55 1.10 2.98"}, "cell 2": {"from_its_crystal_eV": -2.62, "charge_correction_in_that_eV": 0.21, "film's_bonds_changed": {"broken": {"Hf–O": 1}}, "neighbours_Å": "O 2.00, O 2.08, O 2.23", "guest's_Bader_charge_e": 0.93, "cell's_moment_μB": 0, "atoms_within_3.6_Å_of_the_guest_xyz": "O -1.32 -1.20 -0.91; O -0.22 1.97 0.63; O 2.23 0.12 0.08; O -1.01 0.48 2.56; Si -0.63 1.97 2.23; O 1.88 -1.99 -1.53; O 0.59 2.54 -1.81; Si -0.14 3.15 -0.52; Si 2.86 -1.34 -0.46; Si -1.45 -1.62 -2.46; Si 3.22 1.44 0.07"}, "cell 3": {"from_its_crystal_eV": -2.82, "charge_correction_in_that_eV": 0.25, "film's_bonds_changed": {"broken": {"Hf–O": 1, "Si–O": 1}, "made": {"Si–O": 1}}, "neighbours_Å": "O 1.94, O 1.99, O 2.18", "guest's_Bader_charge_e": 0.92, "cell's_moment_μB": 0, "atoms_within_3.6_Å_of_the_guest_xyz": "O 0.27 1.26 1.44; O -1.26 -1.37 0.71; O 0.75 -0.02 -2.05; O 2.84 0.67 -0.59; Si 2.37 -0.24 -1.86; Si 1.15 0.94 2.78; Si -2.51 -1.07 1.71; O 0.72 -0.41 3.50"}}}}, "charges_with_no_value": {"0": "In r²SCAN an electron lies in the film, away from the guest, in most or all of the cells."}, "doubts": ["Some of these results are doubtful; see the notes after them."], "notes_on_the_results": {"doubts": ["At charge +1 in cell 3, the film ends 0.25 eV lower in r²SCAN once the guest is taken out again, and that gain isn't counted."]}, "run_times": ["the guest's starting places, by geometry alone, 3 runs: 5 to 6 s each on 4 vCPUs (AMD EPYC 9755).", "relaxations with a learned potential, and not DFT, 12 runs (109 atoms): 5 to 18 s each on one shared H100.", "relaxations at each charge, in r²SCAN at the searches' cutoff, in our DFT code, 3 runs (109 atoms): 40 to 49 s each on one H100.", "single points in r²SCAN, then r²SCAN+rVV10, then PBEsol, with the search for lower states, in our DFT code, 6 runs (108 to 109 atoms): 154 to 172 s each on 8 vCPUs (AMD EPYC, AMD EPYC 9755).", "single points in HSE06, then DD-PBE0, with the search for lower states, in our DFT code, 3 runs (108 atoms): 18 to 23 s each on one H200.", "single points in HSE06, then DD-PBE0, with the search for lower states, in our DFT code, 3 runs (109 atoms): 16 to 17 s each on one H100.", "relaxations of the film with the guest taken out, in r²SCAN at the searches' cutoff, in our DFT code, 3 runs (108 atoms): 51 to 114 s each on 4 vCPUs (AMD EPYC 9755).", "single points in r²SCAN, with the search for lower states, in our DFT code, 2 runs (108 atoms): 92 to 94 s each on 8 vCPUs (AMD EPYC 9755).", "relaxations at each charge, in r²SCAN at the searches' cutoff, in our DFT code, 2 runs: 1 s each on 4 vCPUs (AMD EPYC 9755).", "the free atom in r²SCAN, in our DFT code (1 atoms): 29 s on 8 vCPUs (AMD EPYC).", "the free atom in r²SCAN+rVV10, in our DFT code (1 atoms): 35 s on 8 vCPUs (AMD EPYC).", "the free atom in PBEsol, in our DFT code (1 atoms): 17 s on 8 vCPUs (AMD EPYC).", "the free atom in HSE06, in our DFT code (1 atoms): 22 s on 8 vCPUs (AMD EPYC).", "the free atom in DD-PBE0, in our DFT code (1 atoms): 28 s on 8 vCPUs (AMD EPYC 9755).", "the guest's own crystal, relaxed in r²SCAN, in our DFT code (1 atoms): 8 s on 8 vCPUs (AMD EPYC).", "the guest's own crystal, relaxed in r²SCAN+rVV10, in our DFT code (1 atoms): 10 s on 8 vCPUs (AMD EPYC).", "the guest's own crystal, relaxed in PBEsol, in our DFT code (1 atoms): 7 s on 8 vCPUs (AMD EPYC)."]}